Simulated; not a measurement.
{"formula": "TbCuS2", "space_group": "P2_1/c", "property": "effective masses", "method": {"name": "r²SCAN without spin–orbit coupling or phonons, as the bare bands' conductivity masses, averaged over each edge's carriers at 300 K", "program": "Our DFT code and BoltzTraP2 26.3.1", "known_error": "We have no test with 4f electrons in the core, and in our tests against HSE06 with spin–orbit coupling, r²SCAN's mean masses were 8% off for the electrons of 12 semiconductors and 13% off for the holes of nine, which were mostly too light."}, "notes": ["A carrier's mass is the harmonic mean over directions.", "The distance to the next band is the least at one k-point, among the states within 0.1 eV of the edge.", "Real 4f levels, which are left out, can lie within the gap, and then take the place of a band edge.", "The remaining notes are on the crystal's structure and ground state.", "Tb is calculated as trivalent, with its 4f electrons held in the core, so their moment and levels are left out. Its PAW file is pslibrary's, regenerated with an added f projector that was set by agreement with VASP.", "r²SCAN puts Cu's and Ag's filled d levels too high, so such a compound's gap is typically 0.6 to 1.1 eV too narrow, and can close."], "caution": "The crystal's structure or ground state is in some doubt; see the notes after the results.", "structure": {"cell": {"a": 6.382, "b": 7.006, "c": 6.731, "beta": 97.46}, "sites": [["Tb", "4e", 0.1932, 0.0492, 0.3019], ["Cu", "4e", 0.4174, 0.6574, 0.4459], ["S", "4e", 0.0762, 0.7266, 0.4975], ["S", "4e", 0.4108, 0.115, 0.7198]], "relaxed_in": "r²SCAN", "starting_structure": "a measured one from the Crystallography Open Database"}, "values": {"electron_mass_mₑ": 0.46, "electron_masses_by_direction_mₑ": {"at 21° from [10−1]": 1.1, "across that direction": 0.36}, "electron_density_of_states_mass_mₑ": 0.49, "effective_density_of_conduction_states_at_300_K_per_cm3": 8.7e+18, "conduction_bottom_at": "Γ", "distance_to_the_next_conduction_band_eV": 0.93, "hole_mass_mₑ": 0.76, "hole_masses_by_direction_mₑ": {"at 6° from [101]": 0.39, "at 9° from [10−1]": 1.3, "along b": 1.6}, "hole_density_of_states_mass_mₑ": 1.0, "effective_density_of_valence_states_at_300_K_per_cm3": 2.5e+19, "valence_top_at": "Γ", "distance_to_the_next_valence_band_eV": 0.0}, "ground_state": {"method": "r²SCAN", "program": "our DFT code", "energy_above_hull_meV_per_atom": 0, "magnetic_order_without_4f_moments": "none"}, "notes_on_the_results": {"notes": ["The remaining notes are on the crystal's structure and ground state.", "Learned potentials relaxed some other structures of this formula and put them higher, and DFT didn't calculate them, so one may still be lower."]}, "run_times": {"this_property": ["Our DFT code, r²SCAN single point with band energies, 6 runs (16 atoms, 36 k-points): from 10 s (bands at 55 k-points) to 30 s (bands at 290 k-points) on 16 vCPUs (AMD EPYC), summing to 1.9 min.", "BoltzTraP2, band interpolation and Boltzmann transport (16 atoms, 6 bands, 796 irreducible k-points): 37 s on 4 vCPUs (AMD EPYC).", "Together these used 32 vCPU-minutes."]}}